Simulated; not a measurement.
{"formula": "SrLaInO4", "space_group": "Pca2_1", "property": "point defect", "of": {"defect": "In vacancy"}, "method": {"name": "r²SCAN supercell at one k-point, searched from several starting structures in PBEsol, corrected for its size, and set against HSE06's band edges", "program": "VASP 6.6.1, with our DFT code for the band edges and the permittivity, and pydefect 0.10.1 for the correction", "known_error": "This sort of defect wasn't checked systematically, but donors' levels deeper than 0.1 eV were 0.4 eV from measured ones on average, and anion vacancies' 0.6 eV, and localised holes were up to 0.8 eV too deep; formation energies were 0.5 eV off for Schottky and Frenkel pairs, nearly all in halides, and a like calculation of neutral oxygen vacancies was 0.8 eV off."}, "notes": ["Charges from +3 to −3 were calculated, in a supercell of 112 atoms whose images lie 11.9 Å apart. There, at one mean-value k-point, away from Γ, VASP relaxed 68 defect structures with PBEsol, and then, with r²SCAN, the best at each charge that the defect held. A relaxation stops, often at its first step in the second functional, once it is predicted to gain under 4 meV more in the first or 8 meV in the second, and that gain is counted. One that runs out of steps may have up to 50 meV left. The size correction (after Kumagai and Oba) uses a static permittivity of 17.6 to 17.9 by axis.", "At a charge of −1 or above, the vacancy's holes can bond the anions around it in many ways. So further starting structures brought those anions together, or moved one towards the empty site. The most promising new structures, if any, were also relaxed in r²SCAN, and count where it finds them clearly lower. A still lower one isn't ruled out.", "The remaining notes are on the crystal's structure and ground state.", "The gap in r²SCAN is typically 20 to 30% too narrow, by our tests."], "caution": "Some of these results are doubtful; see the notes after them.", "values": {"host_band_gap_eV": 4.31, "stable_charges": [1, -2, -3], "further_charges_may_be_stable": true, "transition_levels": [{"charges": "+1/-2", "above_valence_band_eV": 1.12, "below_conduction_band_eV": 3.18}, {"charges": "-2/-3", "above_valence_band_eV": 1.51, "below_conduction_band_eV": 2.8, "kind": "hole localised at the defect"}], "formation_energy_with_fermi_level_at_valence_band_top_eV": {"+1": 3.39, "0": 4.51, "-1": 5.68, "-2": 6.75, "-3": 8.27}, "formation_energy_with_fermi_level_in_mid_gap_eV": 1.8, "growth_for_these_energies": {"favours_the_defect": "most", "chemical_potentials_from_elements_at_0_K_eV": {"In": -3.22}, "in_equilibrium_with": ["the phases into which the crystal would decompose, in its place", "O₂ gas at 1000 K and 1 bar", "solid SrO from the Materials Project", "solid SrIn₂O₄ from the Materials Project"]}, "opposite_growth": {"chemical_potentials_from_elements_at_0_K_eV": {"In": 0.0}, "in_equilibrium_with": ["the phases into which the crystal would decompose, in its place", "elemental In"], "adds_to_formation_energy_eV": 3.22}, "unpaired_electrons": {"+1": 0, "-2": 1, "-3": 0}, "capture_of_a_carrier": {"charge_before": -2, "captures": "electron", "zero_phonon_line_eV": 2.8, "relaxation_energy_eV": 1.17, "mean_phonon_energy_meV": 49, "huang_rhys_factor": 23.9, "classical_barrier_to_nonradiative_capture_eV": 0.57, "emission_peak_if_radiative_eV": 1.63, "emission_width_at_300_K_eV": 0.66}}, "structure": {"cell": {"a": 12.557, "b": 5.945, "c": 5.86}, "sites": [["Sr", "4a", 0.1477, 0.2067, 0], ["La", "4a", 0.146, 0.6932, 0.4808], ["In", "4a", 0.0005, 0.2461, 0.4895], ["O", "4a", 0.0281, 0.46, 0.7804], ["O", "4a", 0.0324, 0.9511, 0.69], ["O", "4a", 0.1696, 0.3008, 0.4138], ["O", "4a", 0.1744, 0.7756, 0.0823]], "relaxed_in": "r²SCAN", "starting_structure": "a calculated one from the Materials Project"}, "ground_state": {"method": "r²SCAN", "program": "our DFT code", "energy_above_hull_meV_per_atom": 35, "magnetic_order": "none"}, "notes_on_the_results": {"notes": ["Aligned by the mean electrostatic potential, HSE06's valence-band top lies 0.64 eV below r²SCAN's, and its conduction-band bottom 0.17 eV above r²SCAN's, whose gap is 3.50 eV with the supercell's settings. Unless it is said below, a deep level stays put while those edges move, so its depth changes by that edge's shift.", "The level (+1/−2) takes more than one electron at once, but there the charge 0 lies 0.00 eV higher and −1 lies 0.05 eV higher, so near that a negative U isn't shown. At the level (−2/−3) the hole is localised on a pair of O that were 2.93 Å apart. Its energy is taken from the orbital that it empties, in the distorted cell with that orbital filled, since r²SCAN would spread it out, and moves with the valence-band top from r²SCAN to HSE06.", "At a charge of −3, one O atom nearby moves 1.0 Å away from the site, and then has 1 La at 2.21 Å and 2 Sr at 2.31 to 2.36 Å. At a charge of +1, one O atom nearby moves 1.8 Å, and then has 2 O at 1.44 to 1.48 Å. At a charge of +3, one O atom nearby moves 1.9 Å, and then has 1 O at 1.36 Å, while one other O atom moves 1.6 Å, and 4 atoms have between them formed 2 O–O bonds of 1.36 to 1.41 Å. At a charge of −2 the defect has the localised hole. It is shared by two O, which close from 2.93 to 2.47 Å and hold 46% and 38% of its orbital.", "At a charge of −1 it or the atoms near it can rearrange, but the best such structure that was found misses being stable by 0.05 eV where it comes nearest: one O atom nearby moves 1.6 Å, and then has 1 O at 1.48 Å.", "These energies put the crystal 35 meV per atom above its competing phases of other formulas, so it is taken as level with them, which narrows the chemical potentials' range or fixes them.", "At a charge of −2 the defect can capture an electron from the conduction-band bottom, which frees 2.80 eV. The atoms then move, by 3.7 amu^½ Å in mass-weighted distance, and give 1.17 eV to phonons, so the emission peaks at 1.63 eV. Of that relaxation, 0.26 eV is the correction for the cell's size, mostly for the ions' polarisation beyond it. The motion and its forces are only those within the cell. By the forces that set off that motion, the phonons' mean energy is 49 meV, and so the Huang–Rhys factor is 24. That makes the band 0.56 eV wide at half its height in the cold, and 0.66 eV at 300 K. The two states' parabolas cross 0.57 eV up, which is the classical barrier to capture without light. Any error in HSE06's gap passes into these energies. Stiff modes rule the phonons' mean energy, so the Huang–Rhys factor is a lower bound. In our tests in GaN, this method's emission peaks were 0.15 to 0.9 eV too low.", "These further numbers aren't settled. A state at a charge of +2 isn't counted, since this method can't put a further, loosely held hole on the same footing as the trapped first one. If it is counted, then by r²SCAN's own states, at +3, +2, +1, 0, −1, −2 and −3, without the trapped one, (+2/+1) lies 0.42 eV above the valence-band top.", "At a charge of +3, but for the move of the valence-band top to HSE06's, holes are bound hardly more deeply than in the perfect crystal, if at all, and may lie on the host. So that charge isn't counted. The charge +2 came out stable among r²SCAN's own states, so the level that skips it may be false. By this method a hole also traps itself in the perfect crystal, by 0.48 eV, so no more than the rest of its depth binds it to the defect. Whether a charge more positive than +1 is stable isn't known, since that turns on an energy that this method can't give.", "These numbers aren't settled, and are only for information. With the Fermi level at the valence-band top, the formation energy came out at 3.11 eV at a charge of +3. Counted from the valence-band top, the runs put the level (+3/+1) at 0.14 eV.", "O₂ is taken as no richer than at 1000 K and 1 bar, and all else is at 0 K. With the Fermi level less than 1.55 eV below the conduction-band bottom its energy is below zero, so it would form until it had pushed the Fermi level back.", "Only the nearest neighbours are listed, so longer bonds may be left out. HSE06 often makes so wide a gap too narrow, by a few tenths of an eV or, in the widest, by over 2 eV, so levels may lie further from one edge or both than is given, and one just inside the true gap may be missed. The edges' error also passes into the formation energies of charged states, and of those with a shallow or localised carrier."]}, "run_times": {"this_property": ["Our DFT code, r²SCAN single point (28 atoms, 24 k-points): 27 s on 4 vCPUs (Intel Xeon 6975P-C).", "Our DFT code, HSE06 single point with band energies (28 atoms, 18 k-points, bands at 1 k-point): 2.5 min on 16 vCPUs (AMD EPYC).", "Our DFT code, r²SCAN single point with band energies (28 atoms, 75 k-points, bands at 4 k-points): 16 s on 4 vCPUs (AMD EPYC 9R05).", "Our DFT code, r²SCAN DFPT Γ-point phonons, permittivity and Born charges with their ground state (28 atoms, 24 k-points, further k-points of its own for the field's response): 7.1 min on 4 vCPUs (Intel Xeon 6975P-C).", "pydefect, finite-size charge corrections, 83 runs: 2 to 5 s each on 4 vCPUs, summing to 3.5 min.", "Its runs, timed or not, include those on the perfect crystal, and any on an element, but not those behind its hull of competing phases."]}}